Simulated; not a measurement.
{"formula": "Zr2FeIr3", "space_group": "R-3m", "property": "magnetic moments under pressure", "method": {"name": "r²SCAN, from cells of slightly less and more volume with the shape and atoms relaxed, at 0 K", "program": "dft", "known_error": "In our tests of r²SCAN on three strongly magnetic metals, the net moment's fall with pressure was within 12% of the measured one in two of them, but three times too small in YFe₂, and in 29 crystals whose d ln m/d ln V was 1 or more, another meta-GGA found no magnetic order in half, and typically differed by a factor of two in the rest."}, "notes": ["The values leave out spin–orbit coupling.", "The remaining notes are on the crystal's structure and ground state.", "r²SCAN puts the magnetic metals Cr, Fe and Co too low in energy beside many of their compounds, so one that has been made can seem unstable, most of all where that element is among its competing phases.", "r²SCAN can give a metal moments that are too large, or that the real one lacks, and can choose the wrong order."], "structure": {"cell": {"a": 5.335, "c": 11.927}, "sites": [["Zr", "6c", 0, 0, 0.3724], ["Fe", "3a", 0, 0, 0], ["Ir", "9d", 0.5, 0, 0.5]], "relaxed_in": "r²SCAN", "starting_structure": "a guess, made by putting other elements into another crystal's structure, and relaxing or resizing it with learned potentials"}, "values": {"log_moment_slope_with_log_volume": 0.87, "hydrostatic_bulk_modulus_GPa": 228}, "ground_state": {"method": "r²SCAN", "program": "dft", "energy_above_hull_meV_per_atom": 18, "magnetic_order": "antiferromagnetic"}, "notes_on_the_results": {"notes": ["With 2% less and more volume (steps of 0.02 in ln V), and the shape and atoms relaxed, in the same magnetic order, the pressure changes by +4.76 and −4.34 GPa, which is a bulk modulus of 228 GPa. Each 1% of volume changes a by 0.35% and c by 0.30%.", "The integral of the spin density's size, which is 0.63 μB per atom, changes by −1.77% when squeezed and by +1.70% when stretched, so d ln m/d ln V is 0.87."]}, "run_times": {"this_property": ["r²SCAN relaxation in a fixed cell, 7 runs (12 atoms, 500 k-points, spin-polarised): from 37 s to 3.1 min (both of those: 3 steps) on 16 vCPUs, summing to 9.8 min."]}}